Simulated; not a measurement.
{"formula": "Ba4Sb2O9", "space_group": "P6_3/mmc", "property": "electric field gradients and quadrupole couplings", "method": {"name": "r²SCAN", "program": "dft", "known_error": "In our tests on 74 crystals, 83 quadrupole couplings of various elements lay typically 10% from the measured ones, and within 25% four times in five, though small ones can be far off."}, "notes": ["The gradients are for atoms at rest. Vzz is the tensor's principal value of largest size. A coupling is the size of eQVzz/h, for the isotope's tabulated quadrupole moment Q (Stone, IAEA, INDC(NDS)-0833, 2021). A site's number counts its element's sites in the structure's order.", "Spin–orbit coupling is left out, which can move the gradients at and beside Sb. In our tests it moved some heavy elements' by next to nothing, and Bi's in Bi₂Se₃ by over half.", "The remaining notes are on the crystal's structure and ground state.", "A real form can lie above another if it is made at high pressure or temperature. DFT can also misrank two forms, as r²SCAN puts rutile above anatase, and hcp Co above bcc.", "The gap in r²SCAN is typically 20 to 30% too narrow, by our tests."], "structure": {"cell": {"a": 6.022, "c": 16.862}, "sites": [["Ba", "2a", 0, 0, 0], ["Ba", "2b", 0, 0, 0.25], ["Ba", "4f", "1/3", "2/3", 0.1288], ["Sb", "4f", "1/3", "2/3", 0.6633], ["O", "6h", 0.5199, 0.0398, 0.25], ["O", "12k", 0.1712, 0.3424, 0.6104]], "relaxed_in": "r²SCAN", "starting_structure": "a calculated one from the Materials Project"}, "values": {"sites": {"Ba1": {"Vzz_1e21_V_per_m2": -25.7, "asymmetry": 0.0, "isotope": "137Ba", "quadrupole_coupling_size_MHz": 147, "highest_NQR_line_MHz": 73.4}, "Ba2": {"Vzz_1e21_V_per_m2": -5.67, "asymmetry": 0.0, "isotope": "137Ba", "quadrupole_coupling_size_MHz": 32.4, "highest_NQR_line_MHz": 16.2}, "Ba3": {"Vzz_1e21_V_per_m2": 12.1, "asymmetry": 0.0, "isotope": "137Ba", "quadrupole_coupling_size_MHz": 68.8, "highest_NQR_line_MHz": 34.4}, "Sb": {"Vzz_1e21_V_per_m2": 9.96, "asymmetry": 0.0, "Vzz_axis": "along c", "isotope": "121Sb", "quadrupole_coupling_size_MHz": 131, "highest_NQR_line_MHz": 39.2}, "O1": {"Vzz_1e21_V_per_m2": -7.13, "asymmetry": 0.18, "isotope": "17O", "quadrupole_coupling_size_MHz": 4.41, "highest_NQR_line_MHz": 1.32}, "O2": {"Vzz_1e21_V_per_m2": 7.63, "asymmetry": 0.23, "isotope": "17O", "quadrupole_coupling_size_MHz": 4.72, "highest_NQR_line_MHz": 1.4}}}, "ground_state": {"method": "r²SCAN", "program": "dft", "energy_above_hull_meV_per_atom": 16, "magnetic_order": "none"}, "notes_on_the_results": {"notes": ["By Löwdin's projections, Sb's p orbital along the axis of Vzz holds 0.60 electrons, and the two across it 0.62 each on average. These counts move charge from anions to cations, so they compare only between sites with like neighbours, and to about 0.03 electron. In our tests an imbalance of under 0.2 electron followed the gradient poorly.", "The remaining notes are on the crystal's structure and ground state.", "The crystal lies 16 meV per atom above another structure of this formula, one built by analogy with a form of Ba₄Ta₂O₉, in space group P6_3/m."]}, "run_times": {"this_property": ["r²SCAN single point with electric field gradients (30 atoms, 108 k-points): 9 s on 16 vCPUs (AMD EPYC).", "r²SCAN single point (30 atoms, 108 k-points): 12 s on 16 vCPUs (AMD EPYC).", "Together these used 5.6 vCPU-minutes."]}}